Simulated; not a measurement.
{"formula": "LaPd3Al2", "space_group": "Cmcm", "property": "plasma frequency and Fermi velocity", "method": {"name": "r²SCAN", "program": "The DFT code and BoltzTraP2 26.3.1", "known_error": "In our tests on 28 metals, its plasma frequencies missed the measured ones by 13% in the median and were mostly too high, most of all in the magnets Fe and FeSn, at 1.7 and 2.6 times the measured."}, "notes": ["BoltzTraP2 interpolated the bands from 1053 irreducible k-points. The sums over the Fermi surface are at 300 K, without spin–orbit coupling. The plasma frequency is Drude's, unscreened. All electrons are taken to have one mean free path λ, which isn't calculated. Correlations that make electrons heavier are left out."], "caution": "The crystal's structure or ground state is in some doubt; see the notes after the results.", "values": {"plasma_frequency_eV": 3.8, "rms_fermi_velocity_1e5_m_per_s": 4.64, "resistivity_times_mean_free_path_1e-16_ohm_m2": 17.0, "lowest_plasma_frequency_eV": 2.99, "highest_plasma_frequency_eV": 4.26, "resistivity_times_mean_free_path_along_best_axis_1e-16_ohm_m2": 14.2, "resistivity_times_mean_free_path_along_worst_axis_1e-16_ohm_m2": 24.8}, "structure": {"cell": {"a": 10.104, "b": 8.291, "c": 5.405}, "sites": [["La", "4c", 0, 0.1887, 0.25], ["Pd", "4c", 0, 0.5429, 0.25], ["Pd", "8g", 0.1817, 0.7825, 0.25], ["Al", "8e", 0.2846, 0, 0]], "relaxed_in": "r²SCAN", "starting_structure": "a calculated one from the Alexandria database"}, "ground_state": {"method": "r²SCAN", "program": "dft", "energy_above_hull_meV_per_atom": 10, "magnetic_order": "none"}, "notes_on_the_results": {"notes": ["The plasma frequency is 4.26 eV along b, 4.03 along c and 2.99 along a, with a root mean square of 3.80. On their own k-mesh, these sums have 0.48 states per eV and atom at the Fermi level.", "The resistivity times λ is 14.2 × 10⁻¹⁶ Ω m² along b, 15.2 along c and 24.8 along a, with a harmonic mean of 17.0.", "The remaining notes are on the crystal's structure and ground state.", "The crystal lies 10 meV per atom above another structure of this formula, one from OQMD in space group Pnma."]}, "run_times": {"this_property": ["r²SCAN single point with band energies, 7 runs (12 atoms, 192 k-points): from 10 s (bands at 64 k-points) to 24 s (bands at 320 k-points) on 16 vCPUs, summing to 1.9 min.", "BoltzTraP2, band interpolation and Boltzmann transport, 4 runs (12 atoms, 7 bands): from 3 s (64 irreducible k-points) to 8 s (1,053 irreducible k-points) on 4 vCPUs (AMD EPYC), summing to 19 s.", "Together these used 32 vCPU-minutes."]}}